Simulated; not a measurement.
{"formula": "Tl2AgVS4", "space_group": "C2/c", "property": "band gap under pressure", "method": {"name": "r²SCAN+rVV10, from cells of slightly less and more volume with the shape and atoms relaxed, at 0 K", "program": "dft", "known_error": "In our tests of r²SCAN on nine mostly stiff crystals without moments, the gap's dE/d ln V was on average 1.0 eV from the measured one and its dE/dP 7 meV per GPa, though a soft crystal's error per GPa can be many times that."}, "notes": ["The slopes leave out spin–orbit coupling, which can change them.", "The remaining notes are on the crystal's structure and ground state.", "r²SCAN+rVV10 puts Cu's and Ag's filled d levels too high, so such a compound's gap is typically 0.6 to 1.1 eV too narrow, and can close."], "values": {"gap_slope_with_pressure_meV_per_GPa": -49.8, "gap_slope_with_log_volume_eV": 1.21, "least_direct_gap_slope_with_log_volume_eV": 1.26, "hydrostatic_bulk_modulus_GPa": 24.3}, "structure": {"cell": {"a": 12.939, "b": 5.785, "c": 12.011, "beta": 116.45}, "sites": [["Tl", "8f", 0.1918, 0.0998, 0.1054], ["Ag", "4e", 0, 0.4137, 0.25], ["V", "4e", 0, 0.9132, 0.25], ["S", "8f", 0.0265, 0.2862, 0.6124], ["S", "8f", 0.1558, 0.1137, 0.3508]], "relaxed_in": "r²SCAN+rVV10", "starting_structure": "a guess, made by putting other elements into another crystal's structure, and relaxing or resizing it with learned potentials"}, "ground_state": {"method": "r²SCAN+rVV10", "program": "dft", "energy_above_hull_meV_per_atom": 0, "band_gap_eV": 1.3, "band_gap_with_spin_orbit_eV": 1.28, "magnetic_order": "none"}, "notes_on_the_results": {"notes": ["With 2% less and more volume (steps of 0.02 in ln V), and the shape and atoms relaxed, the pressure changes by +0.52 and −0.45 GPa, which is a bulk modulus of 24.3 GPa. Each 1% of volume changes a by 0.53%, b by 0.15% and c by 0.35%, and the angles too.", "The r²SCAN+rVV10 gap changes by −25 meV when squeezed and by +23 meV when stretched, so dE/d ln V is 1.21 eV and dE/dP is −49.8 meV per GPa.", "The least direct gap changes by −27 meV when squeezed and by +24 meV when stretched, so its dE/d ln V is 1.26 eV and its dE/dP is −51.6 meV per GPa."]}, "run_times": {"this_property": ["r²SCAN+rVV10 relaxation in a fixed cell, 9 runs (16 atoms, 120 k-points): from 7 s (1 step) to 53 s (5 steps) on 16 vCPUs, summing to 3.9 min.", "r²SCAN+rVV10 single point with band energies, 3 runs (16 atoms, 30 k-points): from 6 s to 14 s (both of those: bands at 44 k-points) on 16 vCPUs, summing to 26 s.", "Together these used 69 vCPU-minutes."]}}